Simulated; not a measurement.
{"formula": "RbAg2F4", "space_group": "C2/c", "property": "electric field gradients and quadrupole couplings", "method": {"name": "r²SCAN", "program": "dft", "known_error": "In our tests on 74 crystals, none a known magnet or with a U, 83 quadrupole couplings lay typically 10% from the measured ones, but small ones can be far off, and in four salts with nearly degenerate d orbitals Fe's Mössbauer splittings were mostly 1.6 to 3 times too large."}, "notes": ["The gradients are for atoms at rest. Vzz is the tensor's principal value of largest size. A coupling is the size of eQVzz/h, for the isotope's tabulated quadrupole moment Q (Stone, IAEA, INDC(NDS)-0833, 2021). A site's number counts its element's sites in the structure's order.", "The remaining notes are on the crystal's structure and ground state.", "r²SCAN can choose the wrong magnetic order, or give one to a crystal that really has none."], "caution": "The crystal's structure or ground state is in some doubt; see the notes after the results.", "values": {"sites": {"Rb": {"Vzz_1e21_V_per_m2": 4.01, "asymmetry": 0.59, "Vzz_axis": "at 63° to its shortest bond (to F)", "isotope": "87Rb", "quadrupole_coupling_size_MHz": 12.9, "highest_NQR_line_MHz": 6.84}, "Ag1": {"Vzz_1e21_V_per_m2": 16.5, "asymmetry": 0.18}, "Ag2": {"Vzz_1e21_V_per_m2": -2.24, "asymmetry": 0.37}, "F1": {"Vzz_1e21_V_per_m2": 10.6, "asymmetry": 0.2}, "F2": {"Vzz_1e21_V_per_m2": 10.0, "asymmetry": 0.44}}}, "structure": {"cell": {"a": 8.715, "b": 11.734, "c": 6.057, "beta": 128.9}, "sites": [["Rb", "4e", 0, 0.38, 0.25], ["Ag", "4a", 0, 0, 0], ["Ag", "4c", 0.25, 0.25, 0], ["F", "8f", 0.1134, 0.1836, 0.5942], ["F", "8f", 0.2126, 0.4176, 0.8501]], "relaxed_in": "r²SCAN", "starting_structure": "a calculated one from the Alexandria database"}, "ground_state": {"method": "r²SCAN", "program": "dft", "energy_above_hull_meV_per_atom": 45, "magnetic_order": "antiferromagnetic", "kind_of_order_is_decided_in_this_method": false}, "notes_on_the_results": {"notes": ["The gradients are those of the magnetic state, whose order, uneven filling of the orbitals or slight distortion can give a site a gradient or an asymmetry that the structure's symmetry forbids. Where it makes a site's atoms differ, the largest is given. Vzz runs from +10.3 to +10.6 at F1. An NQR line leaves out the hyperfine field of that order, which would split it.", "The remaining notes are on the crystal's structure and ground state.", "The crystal's relaxation began in space group I4_1/a with 14 atoms in the primitive cell, and didn't keep that symmetry.", "Against the structure on which the magnetic orders were first compared, the lowest one's relaxation strains the crystal by up to 8.0% and shifts atoms by up to 0.13 Å.", "Without a U, the gap in r²SCAN of a compound with moments on an open d shell can be several times too narrow."]}, "run_times": {"this_property": ["r²SCAN single point with electric field gradients (28 atoms, 216 k-points, spin-polarised): 3.5 min on 16 vCPUs (Intel Xeon)."]}}